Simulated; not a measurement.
{"material": "PdGa5", "space_group": "I4/mcm (140)", "method": "Plane-wave PAW DFT in our DFT code, on a perfect, fully ordered crystal, which may really be disordered, or stable only at another pressure or temperature. The main method, r²SCAN, relaxed it at 0 K within its space group, and searched its primitive cell for a lower electronic or magnetic state. Its Fermi surface is in r²SCAN, PBEsol, LAK (the meta-GGA of Lebeda, Aschebrock and Kümmel), HSE06 and r²SCAN with spin–orbit coupling, all from that structure and any moments, with no further search. Spin–orbit coupling is left out unless it's named. The interpolated bands were cut into sheets at a row of energies, for a thermal mean at 295 K, and Chambers's formula was summed over the electrons' semiclassical orbits on them, without magnetic breakdown. Except in any section on phonons, the scattering isn't calculated. Every state is assumed to have either the same mean free path λ or the same relaxation time, whose size then cancels from the weak-field Hall coefficient. In r²SCAN, PBEsol, LAK, HSE06 and r²SCAN with spin–orbit coupling the sheets are the program's coarser ones, since the run with the usual ones failed. The Hall tensors for assumed scattering in r²SCAN, PBEsol, LAK, HSE06 and r²SCAN with spin–orbit coupling, at 295 K, and any bands' parts of them, come instead from further runs, in which our own code summed the weak-field limit of Chambers's formula over the sheets' triangles, with no orbits. Those sheets were cut at the usual accuracy, though in r²SCAN, HSE06 and r²SCAN with spin–orbit coupling without the program's optional refinement.", "definitions": "The Hall tensor R is that of E = (R B) × J, and is negative for electrons. Its mean is a third of its trace. The Hall density is 1/|eR|, from that mean, and counts the carriers only for a single round pocket. ρλ is the resistivity times an equal path, and its mean is that of the mean conductivity. The Hall mobility is the size of the mean R over the mean resistivity, so in an anisotropic metal it mixes directions. It's left out where the anisotropy is extreme, or puts it above the mobility for every choice of axes. The ballistic conductance is per area of the named plane. x lies along a, y in the plane of a and b, and z at right angles to both.", "tests": "Our tests, as shares of a Hall tensor's largest component (or of 0.5e-10 m³/C, if that is more), for assumed scattering: in the main method, finer meshes and sheets moved about 4,000 metals' tensors at 0 K by a median 0.3%, about one in 100 by over 10%, and the worst by 56%. Our own sum over the triangles stands in for the orbits where the usual sheets failed, where ρλ differs over tenfold between directions, or where the tensors at 0 and 295 K lie very far apart. In PBEsol, VASP with BoltzTraP2 repeated 131 cells of up to 8 atoms within a median 2.5% for equal paths and 5% for equal times, though a tenth were over about 20% off, and the worst 73%. The finer settings moved the mean transverse magnetoresistance at 100 T nm by a median 0.3% of itself and up to 20%, where it's over 0.001%. HSE06's k-mesh is twice as coarse as the others', and neither it nor the phonons' meshes were tested.", "lab_check": "Our Hall coefficients missed their lab check, which was fixed beforehand for equal paths. In 15 nonmagnetic compounds at room temperature, two of them silicides and none an aluminide, the main method's differed from the measured ones by a median 59%, with one sign wrong, and 5 of 14 elements' signs were wrong too. For equal times the compounds' differed by 57%, with no sign wrong. With the phonons' own scattering they differed by 39%, with no sign wrong, in the 14 that gave a value. Most of the measurements are of films or were read off figures, and three doubtful ones were left out. Other studies of three of our worst misses, which we looked for only afterwards, differ from those used by up to tenfold and lie nearer to ours, so these figures may overstate our errors up to twofold.", "series": ["The Ga–Pd system: Hall coefficients"], "doubts": ["Some of these results are doubtful; see the notes after them."], "with_the_phonons'_scattering": "Its phonons weren't calculated, so its stability is unchecked too.", "Hall_coefficient_at_295_K_for_assumed_scattering_1e-10_m3_C": {"r²SCAN": {"equal_mean_free_paths": {"field along a": 2.78, "field along c": 1.68, "mean": 2.41}, "equal_relaxation_times": {"field along a": 4.58, "field along c": 5.1, "mean": 4.75}}, "PBEsol": {"equal_mean_free_paths": {"field along a": 1.7, "field along c": 1.25, "mean": 1.55}, "equal_relaxation_times": {"field along a": 3.52, "field along c": 4.2, "mean": 3.75}}, "LAK": {"equal_mean_free_paths": {"field along a": 2.79, "field along c": 1.17, "mean": 2.25}, "equal_relaxation_times": {"field along a": 5.39, "field along c": 6.21, "mean": 5.67}}, "HSE06": {"equal_mean_free_paths": {"field along a": 2.73, "field along c": 1.49, "mean": 2.32}, "equal_relaxation_times": {"field along a": 4.53, "field along c": 4.83, "mean": 4.63}}, "r²SCAN with spin–orbit coupling": {"equal_mean_free_paths": {"field along a": 2.9, "field along c": 1.83, "mean": 2.55}, "equal_relaxation_times": {"field along a": 4.62, "field along c": 5.33, "mean": 4.86}}}, "its_mean_for_equal_paths": {"sign": "All 5 methods with a value have it positive, though they share that assumption.", "range_across_methods_1e-10_m3_C": 1.0, "as_percent_of_their_mean_size": 45.0}, "from_that_mean": {"r²SCAN": {"sign": "as of holes", "Hall_density_1e22_per_cm3": 2.59, "Hall_density_per_atom": 0.443, "Hall_mobility_for_each_nm_of_path_cm2_V_s": 1.28}, "PBEsol": {"sign": "as of holes", "Hall_density_1e22_per_cm3": 4.02, "Hall_density_per_atom": 0.687, "Hall_mobility_for_each_nm_of_path_cm2_V_s": 0.896}, "LAK": {"sign": "as of holes", "Hall_density_1e22_per_cm3": 2.78, "Hall_density_per_atom": 0.475, "Hall_mobility_for_each_nm_of_path_cm2_V_s": 1.1}, "HSE06": {"sign": "as of holes", "Hall_density_1e22_per_cm3": 2.7, "Hall_density_per_atom": 0.461, "Hall_mobility_for_each_nm_of_path_cm2_V_s": 1.22}, "r²SCAN with spin–orbit coupling": {"sign": "as of holes", "Hall_density_1e22_per_cm3": 2.45, "Hall_density_per_atom": 0.419, "Hall_mobility_for_each_nm_of_path_cm2_V_s": 1.35}}, "by_band_in_r²SCAN_for_equal_paths": {"about": "The bands near the Fermi level, upwards in energy, but for those with next to no part. Two that a screw axis sticks together on a face of the zone count as one.", "bands": [{"percent_of_the_conductivity": 0.0, "part_of_the_mean_Hall_coefficient_1e-10_m3_C": 0.057}, {"percent_of_the_conductivity": 51.7, "part_of_the_mean_Hall_coefficient_1e-10_m3_C": 9.64}, {"percent_of_the_conductivity": 47.5, "part_of_the_mean_Hall_coefficient_1e-10_m3_C": -6.7}, {"percent_of_the_conductivity": 0.8, "part_of_the_mean_Hall_coefficient_1e-10_m3_C": -0.584}]}, "magnetoresistance": {"about": "The rise of the resistivity in a field, in % and to no finer than 0.001, for equal paths. It depends only on the field times the path. A mean is over fields and currents along x, y and z. These values have no lab check.", "transverse_mean": {"r²SCAN": {"100 T nm": 4.2, "1000 T nm": 110.0}, "PBEsol": {"100 T nm": 3.8, "1000 T nm": 110.0}, "LAK": {"100 T nm": 4.5, "1000 T nm": 120.0}, "HSE06": {"100 T nm": 4.4, "1000 T nm": 120.0}, "r²SCAN with spin–orbit coupling": {"100 T nm": 4.0, "1000 T nm": 110.0}}, "longitudinal_mean": {"r²SCAN": {"100 T nm": 1.9, "1000 T nm": 28.0}, "PBEsol": {"100 T nm": 1.8, "1000 T nm": 29.0}, "LAK": {"100 T nm": 1.8, "1000 T nm": 26.0}, "HSE06": {"100 T nm": 1.9, "1000 T nm": 28.0}, "r²SCAN with spin–orbit coupling": {"100 T nm": 1.8, "1000 T nm": 28.0}}, "in_r²SCAN_at_100_T_nm": {"field along x": {"current along x": 2.4, "current along y": 6.0, "current along z": 4.3}, "field along y": {"current along x": 6.0, "current along y": 2.4, "current along z": 4.3}, "field along z": {"current along x": 2.2, "current along y": 2.2, "current along z": 0.81}}}, "Fermi_surface": {"r²SCAN": {"rho_lambda_1e-16_ohm_m2": {"along a": 29.5, "along c": 10.9, "mean": 18.8}, "mean_speed_1e5_m_s": 9.97, "ballistic_conductance_1e15_S_m2": {"(001)": 0.549, "(100)": 0.287, "(110)": 0.278, "(101)": 0.4, "(111)": 0.366}}, "PBEsol": {"rho_lambda_1e-16_ohm_m2": {"along a": 26.0, "along c": 10.4, "mean": 17.3}, "mean_speed_1e5_m_s": 9.43, "ballistic_conductance_1e15_S_m2": {"(001)": 0.586, "(100)": 0.323, "(110)": 0.315, "(101)": 0.433, "(111)": 0.399}}, "LAK": {"rho_lambda_1e-16_ohm_m2": {"along a": 34.2, "along c": 11.4, "mean": 20.5}, "mean_speed_1e5_m_s": 10.2, "ballistic_conductance_1e15_S_m2": {"(001)": 0.516, "(100)": 0.251, "(110)": 0.241, "(101)": 0.369, "(111)": 0.333}}, "HSE06": {"rho_lambda_1e-16_ohm_m2": {"along a": 29.7, "along c": 11.1, "mean": 19.0}, "mean_speed_1e5_m_s": 10.9, "ballistic_conductance_1e15_S_m2": {"(001)": 0.541, "(100)": 0.284, "(110)": 0.275, "(101)": 0.397, "(111)": 0.362}}, "r²SCAN with spin–orbit coupling": {"rho_lambda_1e-16_ohm_m2": {"along a": 29.8, "along c": 10.9, "mean": 18.9}, "mean_speed_1e5_m_s": 9.91, "ballistic_conductance_1e15_S_m2": {"(001)": 0.548, "(100)": 0.285, "(110)": 0.277, "(101)": 0.398, "(111)": 0.364}}}, "at_0_K": {"Hall_coefficient_1e-10_m3_C": {"r²SCAN": {"equal_mean_free_paths": {"field along a": 2.59, "field along c": 1.59, "mean": 2.25}, "equal_relaxation_times": {"field along a": 4.75, "field along c": 5.27, "mean": 4.92}}}, "largest_change_of_a_component_with_finer_meshes_and_sheets_in_r²SCAN": {"equal_mean_free_paths": {"1e-10_m3_C": 0.011, "percent_of_the_largest_component": 0.4}, "equal_relaxation_times": {"1e-10_m3_C": 0.005, "percent_of_the_largest_component": 0.1}}}, "copper_calculated_likewise": {"Hall_coefficient_at_295_K_1e-10_m3_C": {"with_the_phonons'_scattering": {"r²SCAN": -0.399, "PBEsol": -0.389, "RPBE": -0.477}, "equal_mean_free_paths": {"r²SCAN": -0.357, "PBEsol": -0.358, "LAK": -0.35, "HSE06": -0.375}, "equal_relaxation_times": {"r²SCAN": -0.452, "PBEsol": -0.453, "LAK": -0.444, "HSE06": -0.472}}, "transverse_magnetoresistance_at_100_T_nm_percent": {"r²SCAN": 0.027, "PBEsol": 0.027, "LAK": 0.027, "HSE06": 0.028}}, "structure_in_r²SCAN": {"conventional_cell": {"lengths_A": [6.4333, 6.4333, 9.916], "angles_deg": [90.0, 90.0, 90.0]}, "primitive_vectors_A": [[-3.2166, 3.2166, 4.958], [3.2166, -3.2166, 4.958], [3.2166, 3.2166, -4.958]], "fractional_sites": [["Pd", 0.25, 0.25, 0.0], ["Pd", 0.75, 0.75, 0.0], ["Ga", 0.0, 0.0, 0.0], ["Ga", 0.5, 0.5, 0.0], ["Ga", 0.785, 0.285, 0.7903], ["Ga", 0.4947, 0.9947, 0.2097], ["Ga", 0.285, 0.4947, 0.5], ["Ga", 0.9947, 0.785, 0.5], ["Ga", 0.0053, 0.215, 0.5], ["Ga", 0.715, 0.5053, 0.5], ["Ga", 0.5053, 0.0053, 0.7903], ["Ga", 0.215, 0.715, 0.2097]]}, "notes_on_the_results": {"doubts": ["In r²SCAN its bands' parts of the mean Hall coefficient for equal paths nearly cancel, so unequal scattering could change even its sign.", "In r²SCAN its ρλ differs 2.7-fold between directions, so a polycrystal's Hall coefficient can lie far from this mean."]}, "run_times": ["r²SCAN relaxation of the crystal, with a search for lower electronic states, in our DFT code (12 atoms): 371 s on 32 vCPUs (AMD EPYC).", "r²SCAN Fermi sheets at 295 K, with their orbits in a magnetic field, in our DFT code, in which at least one calculation stopped for want of memory: 96 s on 16 vCPUs (AMD EPYC 9755).", "r²SCAN Fermi sheets at 295 K, with their orbits in a magnetic field, in our DFT code (12 atoms): 247 s on 16 vCPUs (AMD EPYC 9755).", "r²SCAN Fermi sheets at 0 K, with their orbits in a magnetic field, in our DFT code, 2 runs (12 atoms): 65 to 184 s each on 16 vCPUs (Intel Xeon).", "PBEsol Fermi sheets at 295 K, with their orbits in a magnetic field, in our DFT code, in which at least one calculation stopped for want of memory: 122 s on 16 vCPUs (Intel Xeon).", "PBEsol Fermi sheets at 295 K, with their orbits in a magnetic field, in our DFT code (12 atoms): 92 s on 16 vCPUs (AMD EPYC).", "LAK Fermi sheets at 295 K, with their orbits in a magnetic field, in our DFT code, in which at least one calculation stopped for want of memory: 75 s on 16 vCPUs (Intel Xeon).", "LAK Fermi sheets at 295 K, with their orbits in a magnetic field, in our DFT code (12 atoms): 100 s on 16 vCPUs (AMD EPYC).", "HSE06 Fermi sheets at 295 K, with their orbits in a magnetic field, in our DFT code, in which at least one calculation stopped for want of memory: 124 s on 16 vCPUs (AMD EPYC).", "HSE06 Fermi sheets at 295 K, with their orbits in a magnetic field, in our DFT code (12 atoms): 143 s on 16 vCPUs (AMD EPYC).", "r²SCAN with spin–orbit coupling Fermi sheets at 295 K, with their orbits in a magnetic field, in our DFT code, in which at least one calculation stopped for want of memory: 823 s on 16 vCPUs (Intel Xeon).", "r²SCAN with spin–orbit coupling Fermi sheets at 295 K, with their orbits in a magnetic field, in our DFT code (12 atoms): 136 s on 16 vCPUs (AMD EPYC).", "r²SCAN Fermi sheets at 295 K, for the sum over their triangles, in our DFT code (12 atoms): 89 s on 16 vCPUs (Intel Xeon).", "PBEsol Fermi sheets at 295 K, for the sum over their triangles, in our DFT code, 2 runs (12 atoms): 215 to 356 s each on 16 vCPUs (AMD EPYC, Intel Xeon).", "LAK Fermi sheets at 295 K, for the sum over their triangles, in our DFT code, 2 runs (12 atoms): 84 to 726 s each on 16 vCPUs (AMD EPYC).", "HSE06 Fermi sheets at 295 K, for the sum over their triangles, in our DFT code (12 atoms): 192 s on 16 vCPUs (Intel Xeon).", "r²SCAN with spin–orbit coupling Fermi sheets at 295 K, for the sum over their triangles, in our DFT code, in which at least one calculation stopped for want of memory: 185 s on 16 vCPUs (Intel Xeon).", "r²SCAN with spin–orbit coupling Fermi sheets at 295 K, for the sum over their triangles, in our DFT code (12 atoms): 121 s on 32 vCPUs (Intel Xeon)."]}